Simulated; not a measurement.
{"formula": "Sr2Sn3O8", "space_group": "P6_3mc", "property": "lattice thermal conductivity", "of": {"temperature_K": 600}, "method": {"name": "the phonons' Boltzmann equation with three-phonon, four-phonon and isotope scattering, and wave-like tunnelling between branches, on forces from r²SCAN", "program": "The DFT code, phono3py 4.13 and FourPhonon 1.3, with our own scripts for the force constants", "known_error": "In our test of r²SCAN near 300 K on 44 crystals that are bonded in three dimensions, it lay typically 13% above single crystals' measured values and 50% above polycrystals', and one in ten was off by a factor of 2."}, "notes": ["The crystal is taken as perfectly ordered, and any mixing of its elements on one kind of site, as in a solid solution, would usually lower the conductivity, and greatly if their masses differ widely.", "The conductivity is a mean over directions, for the perfect lattice as it is at 0 K, whether or not that survives to this temperature.", "The force constants were fitted to the forces in 54 randomly displaced supercells, with Born charges found by perturbation theory with r²SCAN.", "The strongest bonds set the cubic forces' share, which says little of a loosely held atom.", "The carriers' medians are weighted by the heat that each mode carries, and that of the free path needn't be the product of the other two. These medians follow whichever modes still carry the heat, so more scattering can raise them.", "Branches are counted from the lowest at each wavevector.", "The phonons' mesh has 245 wavevectors, and a listed mode's share of the heat is that of all its equivalent wavevectors together. The modes nearest Γ also stand for the longer waves that the mesh misses, so their shares, and those of the lowest frequencies, depend on the mesh.", "Tunnelling between branches is in the conductivity, and is left out of the shares of the heat and of the medians.", "An element's sites are numbered in the order in which the structure lists them.", "Wavevectors q are in the reciprocal axes of the conventional cell.", "The values leave out spin–orbit coupling.", "The remaining notes are on the crystal's structure and ground state.", "The gap in r²SCAN is typically 20 to 30% too narrow, by our tests."], "caution": "The crystal's structure or ground state is in some doubt; see the notes after the results.", "structure": {"cell": {"a": 6.429, "c": 11.265}, "sites": [["Sr", "2b", "1/3", "2/3", 0], ["Sr", "2b", "1/3", "2/3", 0.3971], ["Sn", "6c", 0.1644, 0.8356, 0.6816], ["O", "2a", 0, 0, 0.083], ["O", "2b", "1/3", "2/3", 0.7815], ["O", "6c", 0.1568, 0.8432, 0.2706], ["O", "6c", 0.4758, 0.5242, 0.5818]], "relaxed_in": "r²SCAN", "starting_structure": "a calculated one from the Alexandria database"}, "values": {"conductivity_W_per_m_K": 2.6, "conductivity_by_axis_W_per_m_K": {"a": 2.8, "b": 2.8, "c": 2.0}, "isotopically_pure_conductivity_W_per_m_K": 2.6, "conductivity_in_100_nm_grains_W_per_m_K": 2.1, "conductivity_by_axis_within_one_100_nm_grain_W_per_m_K": {"a": 2.4, "b": 2.4, "c": 1.6}, "frequency_below_which_heat_is_carried_in_100_nm_grains_cm-1": {"50%": 57, "90%": 232}, "percent_of_heat_by_the_lowest_three_branches_in_100_nm_grains": 48, "lattice_thermal_diffusivity_mm2_per_s": 1.0, "isochoric_heat_capacity_MJ_per_m3_K": 2.5, "heat_carriers": {"median_free_path_nm": 17, "median_speed_km_per_s": 2.4, "median_lifetime_ps": 6.5, "percent_of_heat_capacity_that_carries_half_the_heat": 0.8}, "frequency_below_which_heat_is_carried_cm-1": {"50%": 54, "90%": 179}, "percent_of_heat_by_frequency_cm-1": {"0 to 50": 47, "50 to 100": 35, "100 to 150": 6, "150 to 200": 4, "200 to 250": 1, "250 to 300": 1, "300 to 350": 0, "350 to 400": 1, "400 to 450": 1, "over 450": 4}, "percent_of_heat_by_branch": {"1": 18, "2": 20, "3": 16, "4": 12, "5": 11, "6": 2, "7 to 78": 19}, "modes_that_carry_the_most_heat": [{"branch": 4, "at": "q = (1/7, 0, 1/5)", "equivalent_wavevectors": 12, "frequency_cm-1": 54, "speed_km_per_s": 5.1, "lifetime_ps": 7.8, "percent_of_heat": 7.8}, {"branch": 3, "at": "q = (1/7, 0, 0)", "equivalent_wavevectors": 6, "frequency_cm-1": 48, "speed_km_per_s": 5.3, "lifetime_ps": 9.9, "percent_of_heat": 6.8}, {"branch": 2, "at": "q = (1/7, 0, 1/5)", "equivalent_wavevectors": 12, "frequency_cm-1": 26, "speed_km_per_s": 2.7, "lifetime_ps": 17, "percent_of_heat": 4.9}, {"branch": 1, "at": "q = (1/7, 0, 1/5)", "equivalent_wavevectors": 12, "frequency_cm-1": 26, "speed_km_per_s": 2.4, "lifetime_ps": 18, "percent_of_heat": 3.9}, {"branch": 1, "at": "q = (1/7, 0, 0)", "equivalent_wavevectors": 6, "frequency_cm-1": 16, "speed_km_per_s": 2.1, "lifetime_ps": 34, "percent_of_heat": 3.5}, {"branch": 2, "at": "q = (1/7, 0, 0)", "equivalent_wavevectors": 6, "frequency_cm-1": 23, "speed_km_per_s": 2.4, "lifetime_ps": 24, "percent_of_heat": 3.3}, {"branch": 3, "at": "q = (0, 0, 1/5)", "equivalent_wavevectors": 2, "frequency_cm-1": 29, "speed_km_per_s": 4.9, "lifetime_ps": 25, "percent_of_heat": 3.3}, {"branch": 5, "at": "q = (1/7, 0, 2/5)", "equivalent_wavevectors": 12, "frequency_cm-1": 68, "speed_km_per_s": 4.3, "lifetime_ps": 4.9, "percent_of_heat": 2.8}], "heat_capacity_weighted_anharmonic_linewidth_percent_of_frequency": 3.6, "cubic_forces_at_classical_thermal_displacements_percent_of_harmonic": 22, "four_phonon_percent_of_heat_carrying_phonons_scattering": 6, "tunnelling_percent_of_conductivity": 19}, "ground_state": {"method": "r²SCAN", "program": "dft", "energy_above_hull_meV_per_atom": 126, "magnetic_order": "none"}, "notes_on_the_results": {"notes": ["The conductivity would be 5% higher without four-phonon scattering, and unchanged in the relaxation-time approximation.", "Our own correction for the longest sound waves, which phono3py's mesh samples poorly, gives 12% of the conductivity.", "The grains' walls are taken to scatter every phonon. The conductivity in grains includes 0.50 W/(m K) of tunnelling, which was calculated again with the walls' scattering added to the modes' widths. The values by axis within one grain include tunnelling.", "Tunnelling isn't calculated again for the mean values without four-phonon scattering and with one isotope of each element, but is held at 0.50 W/(m K).", "By the fitted force constants, the lowest optical mode at Γ is 47 cm⁻¹, moving the atoms mostly perpendicular to c, with 67% of its kinetic energy on Sn, 20% on O and 13% on Sr (12% on Sr1); and the lowest mode of the waves that double the cell, at A, is 28 cm⁻¹, moving the atoms mostly perpendicular to c, with 57% of its kinetic energy on Sn, 24% on Sr (13% on Sr1 and 10% on Sr2) and 19% on O. Under 40 cm⁻¹ the fit can be off by tens of cm⁻¹, and can hide a weak instability. A mode can be low because its atoms are heavy, so these shares needn't show which atom is held most loosely.", "A separate calculation of its harmonic spectrum, by frozen waves, found no imaginary mode at its own wavevectors.", "The remaining notes are on the crystal's structure and ground state.", "Another structure of this formula, one built by analogy in space group C2/m, lies 106 meV per atom below the crystal."]}, "run_times": {"this_property": ["Drawing of randomly displaced supercells: 2 s on 4 vCPUs (Intel Xeon).", "r²SCAN single point, 54 runs: from 9 s (78 atoms, 4 k-points) to 39 s (130 atoms, 4 k-points) on 16 vCPUs, summing to 17 min.", "r²SCAN single point, 4 runs: from 20 s (104 atoms, 1 k-point) to 22 s (78 atoms, 2 k-points) on 4 vCPUs (AMD EPYC), summing to 84 s.", "r²SCAN DFPT permittivity and Born charges with their ground state (26 atoms, 75 k-points, further k-points of its own for the field's response): 33 s on 16 vCPUs (AMD EPYC).", "phono3py and FourPhonon, phonon Boltzmann transport with three-phonon scattering and randomly sampled four-phonon processes, after a fit of force constants to given forces (26 atoms, 245 three-phonon q-points): 5.6 min on 16 vCPUs (AMD EPYC).", "Together these used 6.2 vCPU-hours."]}}